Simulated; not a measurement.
{"formula": "C16H12Cl2O4", "space_group": "P-1", "property": "Bader charges", "method": {"name": "r²SCAN+rVV10, with Bader's analysis of the density", "program": "our DFT code", "known_error": "In our tests on over 100 crystals, our DFT code's and VASP's mean charges of an element differed by 0.01 e in the median, and by about 0.3 e at most, in perchlorates, where our DFT code's match a calculation with all the electrons."}, "notes": ["Sites are numbered by element in the order of the structure's list, and are given only where an element's atoms differ by 0.05 e or more.", "A Bader charge is not an oxidation state: in a salt it's usually smaller, and in an alloy it also counts how the atoms share the space.", "Our own script averages the atoms' charges, and gives any maximum of the density on a bond between two like atoms of a non-metal or metalloid to those atoms.", "The remaining notes are on the crystal's structure and ground state.", "In a crystal of molecules, the gap in r²SCAN+rVV10 was typically 35 to 45% narrower than by G₀W₀ in our tests."], "values": {"mean_charges_e": {"C": 0.26, "H": 0.09, "O": -1.19, "Cl": -0.23}, "charges_of_unlike_sites_e": {"C1": -0.03, "C2": -0.01, "C3": -0.02, "C4": 0.01, "C5": 0.01, "C6": -0.03, "C7": 0.05, "C8": 1.63, "C9": -0.02, "C10": 0.01, "C11": 0.01, "C12": 0.02, "C13": -0.03, "C14": 1.64, "C15": 0.45, "C16": 0.44, "H1": 0.09, "H2": 0.08, "H3": 0.07, "H4": 0.07, "H5": 0.09, "H6": 0.06, "H7": 0.11, "H8": 0.1, "H9": 0.14, "H10": 0.1, "H11": 0.08, "H12": 0.07, "O1": -1.15, "O2": -1.22, "O3": -1.15, "O4": -1.23}, "mean_basin_volumes_Å3": {"C": 9.7, "H": 6.2, "O": 16.0, "Cl": 30.1}}, "structure": {"cell": {"a": 7.588, "b": 7.885, "c": 12.512, "alpha": 104.14, "beta": 99.01, "gamma": 91.58}, "sites": [["C", "2i", 0.0487, 0.1053, 0.3764], ["C", "2i", 0.0525, 0.2384, 0.4737], ["C", "2i", 0.1045, 0.7242, 0.483], ["C", "2i", 0.1106, 0.9888, 0.6779], ["C", "2i", 0.1465, 0.3165, 0.1682], ["C", "2i", 0.1735, 0.1468, 0.1122], ["C", "2i", 0.1828, 0.4561, 0.1232], ["C", "2i", 0.2263, 0.3346, 0.528], ["C", "2i", 0.2396, 0.1162, 0.0121], ["C", "2i", 0.2462, 0.4281, 0.0214], ["C", "2i", 0.2647, 0.8179, 0.5358], ["C", "2i", 0.2658, 0.9482, 0.6335], ["C", "2i", 0.2755, 0.2556, 0.9682], ["C", "2i", 0.2831, 0.5709, 0.9678], ["C", "2i", 0.3529, 0.6294, 0.8018], ["C", "2i", 0.3889, 0.5259, 0.6909], ["H", "2i", 0.1013, 0.622, 0.4072], ["H", "2i", 0.115, 0.0934, 0.7528], ["H", "2i", 0.0981, 0.3427, 0.2473], ["H", "2i", 0.1449, 0.0375, 0.1466], ["H", "2i", 0.1728, 0.0759, 0.3452], ["H", "2i", 0.2379, 0.7081, 0.7922], ["H", "2i", 0.2647, -0.0159, 0.9704], ["H", "2i", 0.3308, 0.2335, 0.8919], ["H", "2i", 0.3874, 0.7884, 0.5034], ["H", "2i", 0.4361, 0.6112, 0.643], ["H", "2i", 0.4692, 0.7164, 0.8472], ["H", "2i", 0.4886, 0.4312, 0.7009], ["O", "2i", 0.2222, 0.432, 0.6315], ["O", "2i", 0.2852, 0.7267, 0.0095], ["O", "2i", 0.3153, 0.5046, 0.8635], ["O", "2i", 0.3588, 0.326, 0.4843], ["Cl", "2i", 0.1447, 0.6629, 0.1998], ["Cl", "2i", 0.4665, 0.0628, 0.7028]], "relaxed_in": "r²SCAN+rVV10", "starting_structure": "a measured one from the Crystallography Open Database"}, "ground_state": {"method": "r²SCAN+rVV10", "program": "our DFT code", "energy_above_hull_meV_per_atom": 244, "magnetic_order": "none"}, "run_times": {"this_property": ["Our DFT code, r²SCAN+rVV10 single point with Bader charges (68 atoms, 72 k-points): 61 s on 16 vCPUs (Intel Xeon)."]}}